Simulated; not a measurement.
{"formula": "C6H12Cl2MnN4O2", "space_group": "P2_1/c", "property": "orbital make-up of the electronic states", "method": {"name": "r²SCAN+rVV10, with Löwdin's projections of the states", "program": "our DFT code", "known_error": "In our tests on 61 crystals, our DFT code and VASP agreed within 0.05 eV on a centre and 1 point on a share nine times in ten, but another choice of orbitals often changes a share by 10 to 60% of itself, and typically moves a centre by 0.1 eV, or by 0.3 for an early metal's d and 0.7 for a metal's p."}, "notes": ["Our DFT code projects the states on free atoms' orbitals, made orthogonal by Löwdin's method, and our own script averages over energy, so counts and shares are approximate.", "A shell's centre is the mean energy of the middle 80% of its filled states, over all its element's atoms, and its marks are the means around their 10% and 90% points. Its count includes its share of the bonds, so a formally empty shell has one too.", "Energies are from the valence-band top, and states are counted down to −12 eV. A shell may have gaps between its marks, so its centre is a mean and needn't be a level. Weight in a distant band can pull a mark far out, and the centre too.", "The shares of the highest filled and the lowest empty state are means over any states that are degenerate with them. Those within 0.3 eV can differ, since a flatter band nearby can outweigh that state.", "The rest of the states lies in shells that aren't named, such as most elements' outer s, or in no orbital, as between the atoms. Most metals' empty p shells aren't projected on, so their neighbours' counts and shares take in part of that weight.", "The remaining notes are on the crystal's structure and ground state.", "Without a U, the gap in r²SCAN+rVV10 of a compound with moments on an open d shell can be several times too narrow.", "r²SCAN+rVV10 can choose the wrong magnetic order, or give one to a crystal that really has none."], "caution": "Some of these results are doubtful; see the notes after them.", "values": {"filled_shells": {"Mn 3d": {"electrons_per_atom": 5.2, "centre_eV": -2.05, "lower_mark_eV": -4.6, "upper_mark_eV": -0.2}, "C 2p": {"electrons_per_atom": 2.7, "centre_eV": -6.24, "lower_mark_eV": -10.9, "upper_mark_eV": -1.7}, "O 2p": {"electrons_per_atom": 5.0, "centre_eV": -6.13, "lower_mark_eV": -9.4, "upper_mark_eV": -3.4}, "N 2p": {"electrons_per_atom": 3.6, "centre_eV": -6.47, "lower_mark_eV": -11.5, "upper_mark_eV": -3.0}, "H 1s": {"electrons_per_atom": 0.5, "centre_eV": -8.35, "lower_mark_eV": -11.4, "upper_mark_eV": -6.0}, "Cl 3p": {"electrons_per_atom": 5.7, "centre_eV": -3.17, "lower_mark_eV": -4.3, "upper_mark_eV": -2.4}}, "shares_within_0.3_eV_of_the_valence_band_top_percent": {"Mn 3d": 62, "N 2p": 15, "O 2p": 6, "Cl 3p": 5, "C 2p": 1, "H 1s": 1, "the rest": 9}, "shares_within_0.3_eV_of_the_conduction_band_bottom_percent": {"Mn 3d": 55, "C 2p": 24, "N 2p": 13, "H 1s": 1, "Cl 3p": 1, "the rest": 6}, "shares_of_the_highest_filled_state_percent": {"Mn 3d": 62, "N 2p": 15, "O 2p": 7, "Cl 3p": 5, "C 2p": 2, "H 1s": 1, "the rest": 9}, "shares_of_the_lowest_empty_state_percent": {"Mn 3d": 49, "C 2p": 26, "N 2p": 15, "H 1s": 1, "the rest": 8}}, "structure": {"cell": {"a": 7.851, "b": 9.125, "c": 7.985, "beta": 95.56}, "sites": [["Mn", "2a", 0, 0, 0], ["C", "4e", 0.3393, 0.0195, 0.2531], ["C", "4e", 0.3634, 0.1531, 0.0334], ["C", "4e", 0.4944, 0.5651, 0.2375], ["O", "4e", 0.085, 0.0319, 0.7485], ["N", "4e", 0.2514, 0.075, 0.1093], ["N", "4e", 0.4819, 0.6502, 0.3776], ["H", "4e", 0.0287, 0.1076, 0.6759], ["H", "4e", 0.0843, 0.5564, 0.179], ["H", "4e", 0.2772, 0.5501, 0.8378], ["H", "4e", 0.3376, 0.2102, 0.9155], ["H", "4e", 0.372, 0.6949, 0.4137], ["H", "4e", 0.3855, 0.5441, 0.1482], ["Cl", "4e", 0.1173, 0.7383, 0.0129]], "relaxed_in": "r²SCAN+rVV10", "starting_structure": "a measured one from the Crystallography Open Database"}, "ground_state": {"method": "r²SCAN+rVV10", "program": "our DFT code", "energy_above_hull_meV_per_atom": 153, "magnetic_order": "antiferromagnetic"}, "notes_on_the_results": {"notes": ["What a shell has below the lowest energy that is counted, as in the 2s bands of N, O and F, is left out, so its count can be short. That limit may run through a band here, so the marks and centres of C 2p, N 2p and H 1s may depend on it."]}, "run_times": {"this_property": ["Our DFT code, r²SCAN+rVV10 single point with density of states (54 atoms, 48 k-points, 294-point k-mesh for the density of states, spin-polarised): 6.9 min on 16 vCPUs (Intel Xeon)."]}}